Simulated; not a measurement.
{"formula": "MnIn(BF4)F2", "space_group": "C2", "property": "lattice thermal conductivity", "of": {"temperature_K": 300}, "method": {"name": "harmonic phonons by finite displacements in r²SCAN+U", "program": "Our DFT code for the forces and phonopy 4.13 for the interpolation, with our own scripts for the force constants and sums", "known_error": "In our tests of r²SCAN, 11 of 136 crystals with a measured structure had an imaginary mode, and in 7 crystals whose lowest mode was at 20i to 73i cm⁻¹, VASP's lay within 9 cm⁻¹ of it."}, "notes": ["Wavevectors q are in the reciprocal axes of the conventional cell. After ≡ comes the shortest equivalent one.", "The remaining notes are on the crystal's structure and ground state.", "In our tests on five chlorides and bromides, the gap in r²SCAN with a U was up to 1.5 eV too narrow. We have tested no fluoride, whose gap may be several eV too narrow.", "r²SCAN+U can choose the wrong magnetic order, or give one to a crystal that really has none."], "caution": "Some of these results are doubtful; see the notes after them.", "structure": {"cell": {"a": 5.193, "b": 9.758, "c": 6.492, "beta": 103.93}, "sites": [["Mn", "2a", 0, 0, 0], ["In", "2b", 0, 0.6518, 0.5], ["B", "2a", 0, 0.3004, 0], ["F", "4c", 0.1141, 0.214, 0.8731], ["F", "4c", 0.1992, 0.3829, 0.1244], ["F", "4c", 0.2428, 0.4958, 0.7261]], "relaxed_in": "r²SCAN+U (U = 1.7 eV on Mn)", "starting_structure": "a calculated one from the Alexandria database"}, "values": {"conductivity_W_per_m_K": null}, "ground_state": {"method": "r²SCAN+U", "program": "our DFT code", "energy_above_hull_meV_per_atom": 120, "magnetic_order": "ferromagnetic", "kind_of_order_is_decided_in_this_method": false}, "notes_on_the_results": {"notes": ["No conductivity was calculated, since the Boltzmann equation needs every phonon to be real.", "There are imaginary modes at 2 of the 6 wavevectors that were calculated. The lowest calculated mode is 20i cm⁻¹ at the zone-boundary point q = (1, 0, 0) ≡ (0, 1, 0). It has 68% of its kinetic energy on F and 24% on Mn. F moves furthest. So the crystal would probably distort at 0 K, unless zero-point motion prevents it. Heat can make such a structure stable, which harmonic phonons can't show.", "The remaining notes are on the crystal's structure and ground state.", "The magnetic order is undecided, since the lowest states are too close to rank with confidence.", "The gap depends on the order: in r²SCAN+U and on the same k-points, another state, with opposed spins and no net moment, has a gap that is 0.08 eV wider."]}, "run_times": {"this_property": ["Our DFT code, r²SCAN+U single point, 33 runs (9 atoms, 96 k-points, spin-polarised): 27 to 33 s each on 4 vCPUs (AMD EPYC), summing to 16 min.", "Our DFT code, r²SCAN+U single point, 98 runs (18 atoms, 48 k-points, spin-polarised): 11 to 25 s each on 16 vCPUs (AMD EPYC), summing to 28 min.", "Our DFT code, PBEsol+U single point, 2 runs (9 atoms, spin-polarised): 15 s (80 k-points) and 28 s (240 k-points) on 4 vCPUs (AMD EPYC).", "Our DFT code, PBEsol+U relaxation (9 atoms, 80 k-points, spin-polarised, 9 steps): 35 s on 4 vCPUs (AMD EPYC).", "Our DFT code, PBEsol+U single point with band energies (9 atoms, 240 k-points, bands at 107 k-points, spin-polarised): 16 s on 16 vCPUs (AMD EPYC).", "Our DFT code, PBEsol+U single point with band energies, 2 runs (9 atoms, 240 k-points, spin-polarised): 29 s (bands at 15 k-points) and 31 s (bands at 23 k-points) on 4 vCPUs (AMD EPYC).", "Our DFT code, PBEsol+U DFPT permittivity and Born charges with their ground state (9 atoms, 80 k-points, further k-points of its own for the field's response, spin-polarised): 20 s on 16 vCPUs (AMD EPYC).", "phonopy, phonon spectrum and thermal properties from given force constants (9 atoms): 4 s on 4 vCPUs (AMD EPYC).", "phonopy, phonon density of states from given force constants (9 atoms): 2 s on 4 vCPUs (AMD EPYC).", "Together these used 8.9 vCPU-hours."]}}